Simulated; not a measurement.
{"formula": "CaAg2GaF8", "space_group": "P2/m", "property": "magnetic ordering temperature, exchange couplings and magnons", "method": {"name": "r²SCAN fit to collinear orders' energies, with a classical Monte Carlo", "program": "The DFT code and UppASD 6.0.2", "known_error": "Our tests had too few crystals with such spins to give its error."}, "notes": ["Those differ slightly, which adds to the error of any difference between the runs, and can by itself fail a check.", "These values belong to the calculated collinear order, which may well not be the real one, and another order would have others.", "The couplings are from the energies of collinear orders, with the relaxed crystal held. 16 runs were made, in cells of up to 24 atoms. The k-meshes have 54 to 108 points.", "The Curie–Weiss temperature is much rougher than an ordering temperature, and can have the wrong sign where couplings compete.", "A coupling's neighbours are the number of such pairs that an atom of its first site has, on average.", "With the same couplings, quantum spins S would have mean-field and Curie–Weiss temperatures (S + 1)/S times as large as these classical ones.", "The remaining notes are on the crystal's structure and ground state.", "r²SCAN can choose the wrong magnetic order, or give one to a crystal that really has none."], "caution": "The crystal's structure or ground state is in some doubt; see the notes after the results.", "structure": {"cell": {"a": 4.952, "b": 6.7, "c": 5.233, "beta": 94.07}, "sites": [["Ag", "2i", 0, 0.2645, 0], ["Ca", "1g", 0.5, 0, 0.5], ["Ga", "1h", 0.5, 0.5, 0.5], ["F", "2m", 0.1347, 0, 0.2265], ["F", "2n", 0.1801, 0.5, 0.2725], ["F", "4o", 0.3631, 0.2888, 0.6954]], "relaxed_in": "r²SCAN", "starting_structure": "a calculated one from the Alexandria database"}, "values": {"curie_temperature_K": null, "mean_field_temperature_K": null, "curie_weiss_temperature_K": 325, "model_keeps_the_order": true, "magnon_bandwidth_meV": null, "mean_spins_with_what_they_induce_μB": {"Ag": 0.5}, "chief_couplings": [{"pair": "Ag–Ag", "distance_Å": 3.16, "neighbours": 1, "J_meV": 0.2}, {"pair": "Ag–Ag", "distance_Å": 3.54, "neighbours": 1, "J_meV": 83.6}, {"pair": "Ag–Ag", "distance_Å": 6.11, "neighbours": 2, "J_meV": 0.09}]}, "ground_state": {"method": "r²SCAN", "program": "dft", "energy_above_hull_meV_per_atom": 55, "magnetic_order": "ferromagnetic", "kind_of_order_is_decided_in_this_method": false}, "notes_on_the_results": {"notes": ["They are fitted to E = −Σ J e·e over pairs of unit vectors, so a positive J favours parallel spins. There are 7 couplings, out to 6.1 Å, which take in those of longer bonds. Of the couplings, 4 are too small to tell from none, and taken as none. The fit misses the energies by 0.16 meV per spin, where those energies span 84 meV per spin. Divalent silver is like divalent copper, for which KCuF₃ came out over four times too warm, and it has hardly been tested here.", "All of one atom's couplings add up to: Ag +83.9 meV.", "In the model this order is stable against every small turn, so no spiral, canting or other order lies lower.", "In a classical Monte Carlo (UppASD) it is disordered even at a twenty-fifth of the 325 K of mean field, so no ordering temperature or magnons are given. Its couplings of over a twentieth of the strongest join the spins only into small groups.", "The remaining notes are on the crystal's structure and ground state.", "The magnetic order is undecided, since the lowest states are too close to rank with confidence.", "Without a U, the gap in r²SCAN of a compound with moments on an open d shell can be several times too narrow."]}, "run_times": {"this_property": ["r²SCAN single point (12 atoms, 108 k-points, spin-polarised): 1.9 min on 4 vCPUs (AMD EPYC).", "r²SCAN single point, 14 runs (24 atoms, spin-polarised): from 9 s to 18 s (both of those: 54 k-points) on 16 vCPUs (AMD EPYC), summing to 3.1 min.", "r²SCAN single point (12 atoms, 108 k-points, spin-polarised): 27 s on 4 vCPUs (AMD EPYC).", "UppASD, classical Heisenberg Monte Carlo temperature scan with the model's ground state and spin waves (2 spins and 4 couplings per cell, supercells of some thousands of spins): 8 s on 16 vCPUs (AMD EPYC).", "Together these used 61 vCPU-minutes."]}}